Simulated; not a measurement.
{"formula": "Ag2Zn6Al", "space_group": "C2/c", "property": "electric field gradients and quadrupole couplings", "method": {"name": "r²SCAN", "program": "dft", "known_error": "In our tests on 74 crystals, 83 quadrupole couplings of various elements lay typically 10% from the measured ones, and within 25% four times in five, though small ones can be far off."}, "notes": ["The gradients are for atoms at rest. Vzz is the tensor's principal value of largest size. A coupling is the size of eQVzz/h, for the isotope's tabulated quadrupole moment Q (Stone, IAEA, INDC(NDS)-0833, 2021). A site's number counts its element's sites in the structure's order."], "caution": "Some of these results are doubtful; see the notes after them.", "values": {"sites": {"Ag": {"Vzz_1e21_V_per_m2": 4.32, "asymmetry": 0.7}, "Zn1": {"Vzz_1e21_V_per_m2": 4.31, "asymmetry": 0.41, "isotope": "67Zn", "quadrupole_coupling_size_MHz": 12.7, "highest_NQR_line_MHz": 3.7}, "Zn2": {"Vzz_1e21_V_per_m2": 3.54, "asymmetry": 0.78, "isotope": "67Zn", "quadrupole_coupling_size_MHz": 10.4, "highest_NQR_line_MHz": 2.86}, "Zn3": {"Vzz_1e21_V_per_m2": 4.09, "asymmetry": 0.12, "isotope": "67Zn", "quadrupole_coupling_size_MHz": 12.1, "highest_NQR_line_MHz": 3.61}, "Al": {"Vzz_1e21_V_per_m2": -0.37, "asymmetry": 0.2, "Vzz_axis": "along b", "isotope": "27Al", "quadrupole_coupling_size_MHz": 1.32, "highest_NQR_line_MHz": 0.394}}}, "structure": {"cell": {"a": 7.45, "b": 11.098, "c": 7.83, "beta": 119.2}, "sites": [["Ag", "8f", 0.2155, 0.2484, 0.2974], ["Zn", "8f", 0.0602, 0.4138, 0.4361], ["Zn", "8f", 0.1605, -0.0001, 0.6887], ["Zn", "8f", 0.133, 0.1533, 0.9327], ["Al", "4e", 0, 0.6255, 0.25]], "relaxed_in": "r²SCAN", "starting_structure": "a calculated one from the Alexandria database"}, "ground_state": {"method": "r²SCAN", "program": "dft", "energy_above_hull_meV_per_atom": 59, "magnetic_order": "none"}, "notes_on_the_results": {"notes": ["By Löwdin's projections, Al's p orbital along the axis of Vzz holds 1.19 electrons, and the two across it 1.15 each on average. These counts move charge from anions to cations, so they compare only between sites with like neighbours, and to about 0.03 electron. In our tests an imbalance of under 0.2 electron followed the gradient poorly.", "At Ag, Zn1, Zn2 and Zn3, a coarser mesh of k-points may change the gradient by up to a quarter, or by 0.04 × 10²¹ V/m² where it is small.", "The remaining notes are on the crystal's structure and ground state.", "The crystal's relaxation moved far from the starting structure."]}, "run_times": {"this_property": ["r²SCAN single point with electric field gradients, 2 runs (18 atoms): 54 s (756 k-points) and 56 s (360 k-points) on 16 vCPUs (Intel Xeon).", "r²SCAN single point (18 atoms, 360 k-points): 57 s on 16 vCPUs (Intel Xeon).", "Together these used 45 vCPU-minutes."]}}